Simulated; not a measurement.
{"formula": "BaAu2SnSe4", "space_group": "C222_1", "property": "band gap under pressure", "method": {"name": "r²SCAN+rVV10, from cells of slightly less and more volume with the shape and atoms relaxed, at 0 K", "program": "dft", "known_error": "In our tests of r²SCAN on nine mostly stiff crystals without moments, the gap's dE/d ln V was on average 1.0 eV from the measured one and its dE/dP 7 meV per GPa, though a soft crystal's error per GPa can be many times that."}, "notes": ["The slopes leave out spin–orbit coupling, which can change them."], "caution": "The crystal's structure or ground state is in some doubt; see the notes after the results.", "values": {"gap_slope_with_pressure_meV_per_GPa": -131, "gap_slope_with_log_volume_eV": 4.06, "least_direct_gap_slope_with_log_volume_eV": 3.21, "hydrostatic_bulk_modulus_GPa": 30.9}, "structure": {"cell": {"a": 6.977, "b": 11.392, "c": 11.334}, "sites": [["Ba", "4b", 0, 0.2214, 0.25], ["Au", "8c", 0.012, 0.0907, 0.5936], ["Sn", "4a", 0.4893, 0, 0], ["Se", "8c", 0.2081, 0.3185, 0.9999], ["Se", "8c", 0.2221, 0.4871, 0.3144]], "relaxed_in": "r²SCAN+rVV10", "starting_structure": "a guess, made by putting other elements into another crystal's structure, and relaxing or resizing it with learned potentials"}, "ground_state": {"method": "r²SCAN+rVV10", "program": "dft", "energy_above_hull_meV_per_atom": 0, "band_gap_eV": 0.94, "band_gap_with_spin_orbit_eV": 0.88, "magnetic_order": "none"}, "notes_on_the_results": {"notes": ["With 2% less and more volume (steps of 0.02 in ln V), and the shape and atoms relaxed, the pressure changes by +0.65 and −0.59 GPa, which is a bulk modulus of 30.9 GPa. Each 1% of volume changes a by −0.03%, b by 0.54% and c by 0.49%.", "The r²SCAN+rVV10 gap changes by −84 meV when squeezed and by +78 meV when stretched, so dE/d ln V is 4.06 eV and dE/dP is −131.4 meV per GPa.", "The least direct gap changes by −65 meV when squeezed and by +64 meV when stretched, so its dE/d ln V is 3.21 eV and its dE/dP is −103.8 meV per GPa.", "The remaining notes are on the crystal's structure and ground state.", "Learned potentials relaxed some other structures of this formula and put them higher, and DFT didn't calculate them, so one may still be lower.", "At its size, the gap in r²SCAN+rVV10 is typically 20 to 40% too narrow, by our tests, and can be under half the real one."]}, "run_times": {"this_property": ["r²SCAN+rVV10 relaxation in a fixed cell, 6 runs (16 atoms, 96 k-points): from 19 s (1 step) to 46 s (5 steps) on 16 vCPUs (AMD EPYC), summing to 3.6 min.", "r²SCAN+rVV10 single point with band energies, 3 runs (16 atoms, bands at 23 k-points): from 11 s (24 k-points) to 16 s (48 k-points) on 16 vCPUs (AMD EPYC), summing to 43 s.", "Together these used 70 vCPU-minutes."]}}